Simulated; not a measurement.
{"formula": "Nb", "space_group": "Cccm", "property": "phonon-limited electrical resistivity", "method": {"name": "Harmonic phonons and their coupling to the electrons by linear response in r²SCAN, without spin–orbit coupling, and then the Boltzmann equation, whose result our own script scales to the converged plasma energy", "program": "dft", "known_error": "In our tests it gave 0.8 to 1.4 times the measured resistivities of 15 elements, and over twice that of Cd."}, "notes": ["The mesh of phonons stands for a supercell 12 Å wide. The electrons' smearing of 0.4 eV, with which the phonons were calculated, can hide a weak charge-density wave. For the sums over the Fermi surface, the phonons and their coupling were interpolated onto a much denser mesh.", "The resistivity that is given without an axis is the inverse of the conductivity's mean over directions, the mean free path is a mean too, and the plasma energy a root mean square.", "In our tests on 20 superconductors, λ in r²SCAN was typically 1.5 times the value inferred from experiment."], "caution": "Some of these results are doubtful; see the notes after them.", "values": {"resistivity_300K_microohm_cm": 37, "resistivity_by_axis_300K_microohm_cm": {"a": 31, "b": 30, "c": 62}, "resistivity_rise_300K_percent_per_K": 0.35, "resistivity_77K_microohm_cm": 6.7, "resistivity_of_8nm_wire_along_best_of_three_axes_300K_microohm_cm": 37, "current_weighted_mean_free_path_300K_nm": 2.6, "drude_lifetime_300K_fs": 4.7, "electronic_thermal_conductivity_by_wiedemann_franz_300K_W_per_m_K": 20, "plasma_energy_eV": 5.3, "plasma_energy_by_axis_eV": {"a": 5.8, "b": 5.9, "c": 4.1}, "root_mean_square_fermi_speed_1e6_m_per_s": 0.46, "states_of_both_spins_at_fermi_level_per_eV_per_atom": 0.97, "electron_phonon_coupling_lambda": 0.9, "transport_electron_phonon_coupling": 0.89, "phonon_energy_below_which_half_of_the_transport_coupling_lies_meV": 14, "phonon_energy_below_which_half_of_the_resistivity_at_77K_lies_meV": 12}, "measured": ["Measured on Nb (Im-3m): electron–phonon coupling constant 1.03 (tunnelling, fully oxidized Al barrier junction, conventional tunnel junction).", "Measured on Nb (Im-3m): electron–phonon coupling constant 0.98 (tunnelling).", "Measured on Nb (Im-3m): electron–phonon coupling constant 1 (approximate).", "Measured on Nb (Im-3m): plasma energy 7.21 eV (from infrared Drude fit, optical).", "Measured on Nb (Im-3m): plasma energy 7.91 eV (from infrared Drude fit, optical).", "Measured on Nb (Im-3m): resistivity 14.5 μΩ cm (295 K).", "Measured on Nb (bcc, Im-3m): resistivity 13.1 μΩ cm.", "Measured on Nb (bcc, Im-3m): resistivity 13 μΩ cm (293 K).", "Measured on Nb (bcc, Im-3m): resistivity 15 μΩ cm (293 K).", "Measured on Nb (phase not stated): resistivity 15.2 μΩ cm (273 K, printed as conductivity).", "Measured on Nb (Im-3m): resistivity 14.5 μΩ cm (295 K, residual resistivity subtracted).", "Measured on Nb (Im-3m): resistivity 12.5 μΩ cm (273.15 K, high purity).", "Measured on Nb (bcc, Im-3m): resistivity 14.6 μΩ cm.", "Measured on Nb (Im-3m): resistivity 12.5 μΩ cm (standard conditions)."], "structure": {"cell": {"a": 2.934, "b": 5.191, "c": 14.567}, "sites": [["Nb", "4c", 0, 0, 0], ["Nb", "8k", 0.25, 0.25, 0.1652]], "relaxed_in": "r²SCAN", "starting_structure": "a calculated one from the Alexandria database"}, "ground_state": {"method": "r²SCAN", "program": "dft", "energy_above_hull_meV_per_atom": 146, "magnetic_order": "none"}, "notes_on_the_results": {"notes": ["In μΩ cm, the resistivity is 1207 times the transport coupling, λ_tr, over the square of the plasma energy in eV, times 0.97 for how fully 300 K excites the phonons, and times 0.99 for the rest: the current favours the states that scatter least, and the bands change within kT of the Fermi level. The rise with temperature and the value at 77 K are by Ziman's formula, which at 77 K lay 10 to 80% above the full Boltzmann equation in our tests.", "The mean free path is so short that a real crystal's resistivity would begin to saturate, below the value given. The wire is a square one along b, the best of three directions at right angles, whose walls scatter every electron diffusely. Wires in other directions may differ: in our two tests on cubic metals, they gave up to 7% more in NiAl, and about twice as much in ReO₃.", "The mean free path isn't scaled to the converged plasma energy, and its convergence with the mesh for the Fermi surface wasn't checked. With an eighth of the points on the mesh for the Fermi surface, the resistivity comes out within 1%, and the wire's differs by under 1%. The full mesh's density of states is within 3% of the converged one. The phonons' own mesh wasn't refined. At q = (0, 0, 0.5), q = (0, 1, 0.5) and q = (0.5, 0.5, 0.5) in the reciprocal axes of the cell that is given, where a distortion would double the primitive cell, the phonons are merely interpolated, so an instability there could be missed.", "The remaining notes are on the crystal's structure and ground state.", "Another structure of this formula, a measured one (COD 9008546) in space group Im-3m, lies 146 meV per atom below the crystal."]}, "run_times": {"this_property": ["r²SCAN single point, 2 runs (6 atoms): 5 s (96 k-points) and 27 s (960 k-points) on 4 vCPUs (Intel Xeon).", "r²SCAN relaxation, 2 runs (6 atoms, 7 steps): 10 s (507 k-points) and 19 s (960 k-points) on 16 vCPUs (Intel Xeon).", "r²SCAN DFPT electron–phonon coupling with its ground state, Boltzmann resistivity and Eliashberg equations (6 atoms, 432 k-points, 16-point q-mesh, 8,192-point fine k- and q-mesh): 16 min on 60 vCPUs (Intel Xeon).", "Together these used 17 vCPU-hours."]}}